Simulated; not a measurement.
{"formula": "YPt3", "space_group": "Pm-3m", "property": "relaxed structure and ground state", "method": {"name": "B3LYP", "program": "dft", "in_general": "The crystal is relaxed with density functional theory in a plane-wave PAW code, using B3LYP, a hybrid functional that was fitted to molecules, with a fifth of exact exchange, with spin. DFT starts from a learned potential's guess (PET-MAD or PET-OMat) where that lies near the starting structure, and from the starting structure too where the guess goes far. A few collinear magnetic orders are tried wherever a moment survives, and the relaxation keeps the starting symmetry unless such an order lowers it. All this is at 0 K, for perfectly ordered crystals, without zero-point energy, spin–orbit coupling, a Hubbard U or long-range dispersion forces. Here r²SCAN relaxes each crystal first and searches its magnetic orders. B3LYP then relaxes it again on a coarser k-mesh, and its energy is corrected to the usual mesh by the change that r²SCAN shows between the two. In HSE06, where we tested it, that leaves an error of about 2 meV per atom in an insulator, and up to 20 in a metal. Where both functionals give a crystal no moments and a gap of over 0.15 eV, and r²SCAN shows that the coarser mesh displaces its structure, that is corrected in the same way."}, "notes": ["B3LYP began from r²SCAN's result, and ran on a coarser k-mesh. Its energy is corrected to the usual mesh by the change that r²SCAN shows between the two, which in a metal leaves it uncertain by 5 to 20 meV per atom."], "values": {"volume_Å3_per_atom": 18.04, "density_g_per_cm3": 15.51, "formation_energy_eV_per_atom": -1.204, "band_gap_eV": 0.0, "magnetic_order": "none"}, "structure": {"cell": {"a": 4.163}, "sites": [["Y", "1a", 0, 0, 0], ["Pt", "3c", 0, 0.5, 0.5]], "relaxed_in": "B3LYP", "starting_structure": "a measured one from the Crystallography Open Database", "before_relaxation": {"space_group": "Pm-3m", "cell": {"a": 4.069}, "sites": [["Y", "1a", 0, 0, 0], ["Pt", "3c", 0, 0.5, 0.5]]}}, "measured": ["Measured at an unlisted temperature: a = 4.069 Å (Erdmann and Keller, Journal of Solid State Chemistry 7, 40, 1973; COD 1537937). The relaxed volume is 7.1% larger."], "notes_on_the_results": {"notes": ["Relaxed YPt₃: space group Pm-3m, 4 atoms in the primitive cell, 18.04 Å³ per atom, 15.51 g/cm³", "Neighbours: Y has 12 Pt at 2.94 Å [cuboctahedron]. Pt has 4 Y at 2.94 Å and 8 Pt at 2.94 Å [cuboctahedron].", "Formation energy: −1.204 eV per atom, from hcp Y (space group P6_3/mmc, antiferromagnetic in the lowest state that our search found in B3LYP, unlike the real metal) and fcc Pt (space group Fm-3m, ferromagnetic in the lowest state that our search found in B3LYP, unlike the real metal).", "Magnetism: no moments. No lower state with moments came from a search in r²SCAN, or from a start with high spins in B3LYP.", "r²SCAN had relaxed the crystal to 17.19 Å³ per atom.", "Band gap (B3LYP): none, so it is a metal."]}, "run_times": {"this_calculation": ["r²SCAN single point, 6 runs (4 atoms): from 3 s (500 k-points, light settings) to 8 s (2,916 k-points) on 4 vCPUs, summing to 31 s.", "r²SCAN relaxation, 2 runs (4 atoms): 7 s (9×9×9 k-mesh, 5 steps) and 10 s (3,456 k-points, 4 steps) on 4 vCPUs (Intel Xeon 6975P-C).", "B3LYP single point, 3 runs (4 atoms, 500 k-points): from 20 s to 65 s (spin-polarised) on 16 vCPUs (AMD EPYC), summing to 2.2 min.", "B3LYP relaxation (4 atoms, 500 k-points, 6 steps): 4.0 min on 16 vCPUs (Intel Xeon).", "Together these used 1.7 vCPU-hours."]}}